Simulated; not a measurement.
{"formula": "Cs3ThI7", "space_group": "Cm", "property": "relaxed structure and formation energy", "method": {"name": "r²SCAN+rVV10", "program": "our DFT code"}, "notes": ["The values with spin–orbit coupling rest on a further run, with no atom moved. All the others leave it out. In our tests on ThN and ThTe, the coupling raised the formation energy by 0.01 eV per atom in our DFT code, but by 0.06 and 0.03 in VASP.", "The hull is built from a list of measured and predicted phases of these elements, in the same method. Most of those were relaxed by a learned potential and then loosely by DFT, which in a few left the potential's cell as it was.", "In our tests the cohesive energies of Th to Cm missed by up to 1 eV per atom.", "A label such as Cs1 counts that element's sites, in the structure's order.", "The formation energy is relative to bcc Cs, fcc Th and solid I₂.", "Our list of phases has no other structure of this formula, so none was compared.", "Thorium has no stable isotope, so this crystal is radioactive.", "The gap of a halide in r²SCAN+rVV10 is typically 25 to 35% too narrow, by our tests.", "With spin–orbit coupling a gap in r²SCAN+rVV10 is usually too narrow, so it needn't be nearer the real one than the gap without."], "structure": {"cell": {"a": 12.846, "b": 11.325, "c": 9.875, "beta": 127.2}, "sites": [["Cs", "2a", 0, 0, 0], ["Cs", "4b", 0.0204, 0.2892, 0.6188], ["Th", "2a", 0.5673, 0, 0.1712], ["I", "2a", 0.3646, 0, 0.2458], ["I", "2a", 0.7219, 0, 1.0235], ["I", "2a", 0.8598, 0, 0.5307], ["I", "4b", 0.1272, 0.2421, 0.3306], ["I", "4b", 0.3734, 0.1714, 0.8597]], "relaxed_in": "r²SCAN+rVV10", "before_relaxation": {"source": "a calculated one from the Alexandria database", "space_group": "Cm", "cell": {"a": 13.233, "b": 11.979, "c": 9.928, "beta": 127.51}, "sites": [["Cs", "2a", 0, 0, 0], ["Cs", "4b", 0.0135, 0.2791, 0.5935], ["Th", "2a", 0.5618, 0, 0.1466], ["I", "2a", 0.3715, 0, 0.2348], ["I", "2a", 0.7061, 0, 0.9893], ["I", "2a", 0.8536, 0, 0.5064], ["I", "4b", 0.1258, 0.2551, 0.3074], ["I", "4b", 0.3708, 0.1637, 0.8398]]}}, "values": {"formation_energy_eV_per_atom": -1.585, "energy_above_hull_meV_per_atom": 83, "cohesive_energy_eV_per_atom": 3.3, "band_gap_eV": 2.75, "gap_is_direct": true, "least_direct_gap_eV": 2.75, "density_g_per_cm3": 4.41, "volume_Å3_per_atom": 52.01, "magnetic_order": "none", "formation_energy_with_spin_orbit_eV_per_atom": -1.572, "band_gap_with_spin_orbit_eV": 2.55, "least_direct_gap_with_spin_orbit_eV": 2.56, "dimensions_of_bonding": 3, "is_polar": true, "nearest_neighbours_Å": {"Th–I": 3.09, "Cs–I": 3.68}, "neighbours": {"Cs1": "7 I at 3.72 to 3.96 Å", "Cs2": "7 I at 3.68 to 4.04 Å", "Th": "7 I at 3.09 to 3.26 Å", "I1, I2, I3, I4 and I5": "1 Th at 3.09 to 3.26 Å and 3 Cs at 3.68 to 4.04 Å"}, "lowest_mixture_of_other_formulas": [{"formula": "Cs2ThI6", "space_group": "Fm-3m", "share_of_atoms": 0.818, "formation_energy_eV_per_atom": -1.638, "structure_is_from": "OQMD"}, {"formula": "CsI", "space_group": "Pm-3m", "share_of_atoms": 0.182, "formation_energy_eV_per_atom": -1.802, "structure_is_from": "the Materials Project"}], "energy_above_that_mixture_meV_per_atom": 83}, "notes_on_the_results": {"notes": ["DFT reaches this structure both by itself and after a learned potential has taken the relaxation's first steps. No distortion of lower symmetry was looked for, except any that an order of spins or orbitals brings, so the crystal may be unstable against one.", "No moments survive from a start with parallel spins.", "The band gap is direct, at the zone-boundary point k = (0, 0, 0.5). The conduction bands are as low at the zone-boundary point k = (0, 1, 0), to within 0.01 eV. Here k is in the reciprocal axes of the conventional cell."], "on_the_method": {"known_error": "On compounds with a large volume per atom in our tests, it missed measured formation enthalpies by 0.06 eV per atom and volumes by 1.7% on average. Its competing phases and elements may have used any of our builds. Put on one zero, their energies agreed within 0.13 meV per atom in nine of ten, but about one magnetic run in fifty ended in another state."}}, "run_times": {"relaxation_and_ground_state": ["The learned potential PET-MAD, first guess at the structure, which DFT may not use (11 atoms): 10 s on 4 vCPUs (Intel Xeon).", "Our DFT code, r²SCAN+rVV10 single point, 3 runs (11 atoms): from 22 s (12 k-points) to 47 s (16 k-points, spin-polarised) on 4 vCPUs (Intel Xeon), summing to 1.9 min.", "Our DFT code, r²SCAN+rVV10 relaxation, 3 runs (11 atoms): from 10 s (75 k-points, 2 steps) to 22 s (16 k-points, 8 steps) on 16 vCPUs, summing to 46 s.", "Our DFT code, r²SCAN+rVV10 single point with band energies, 2 runs (11 atoms, 16 k-points): 13 s (bands at 60 k-points) and 15 s (bands at 22 k-points) on 16 vCPUs.", "Our DFT code, r²SCAN+rVV10+SOC single point with band energies, 2 runs (11 atoms, 12 k-points): 27 s (bands at 10 k-points) and 45 s (with a search for the band edges over many further k-points) on 16 vCPUs (Intel Xeon).", "Together these used 47 vCPU-minutes."]}}